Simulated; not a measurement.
{"formula": "Ba2ZrO4", "space_group": "I4/mmm", "property": "electric field gradients and quadrupole couplings", "method": {"name": "r²SCAN", "program": "dft", "known_error": "In our tests on 74 crystals, 83 quadrupole couplings of various elements lay typically 10% from the measured ones, and within 25% four times in five, though small ones can be far off."}, "notes": ["The gradients are for atoms at rest. Vzz is the tensor's principal value of largest size. A coupling is the size of eQVzz/h, for the isotope's tabulated quadrupole moment Q (Stone, IAEA, INDC(NDS)-0833, 2021). A site's number counts its element's sites in the structure's order.", "The remaining notes are on the crystal's structure and ground state.", "The gap in r²SCAN is typically 20 to 30% too narrow, by our tests."], "structure": {"cell": {"a": 4.196, "c": 13.475}, "sites": [["Ba", "4e", 0, 0, 0.3526], ["Zr", "2a", 0, 0, 0], ["O", "4c", 0, 0.5, 0], ["O", "4e", 0, 0, 0.1572]], "relaxed_in": "r²SCAN", "starting_structure": "a calculated one from the Materials Project"}, "values": {"sites": {"Ba": {"Vzz_1e21_V_per_m2": -7.34, "asymmetry": 0.0, "isotope": "137Ba", "quadrupole_coupling_size_MHz": 41.9, "highest_NQR_line_MHz": 21.0}, "Zr": {"Vzz_1e21_V_per_m2": -1.47, "asymmetry": 0.0, "isotope": "91Zr", "quadrupole_coupling_size_MHz": 6.27, "highest_NQR_line_MHz": 1.88}, "O1": {"Vzz_1e21_V_per_m2": -1.14, "asymmetry": 0.77, "Vzz_axis": "at right angles to c (towards a neighbouring Zr)", "isotope": "17O", "quadrupole_coupling_size_MHz": 0.705, "highest_NQR_line_MHz": 0.194}, "O2": {"Vzz_1e21_V_per_m2": -2.36, "asymmetry": 0.0, "Vzz_axis": "along c (towards a neighbouring Zr)", "isotope": "17O", "quadrupole_coupling_size_MHz": 1.46, "highest_NQR_line_MHz": 0.439}}}, "ground_state": {"method": "r²SCAN", "program": "dft", "energy_above_hull_meV_per_atom": 0, "magnetic_order": "none"}, "notes_on_the_results": {"notes": ["By Löwdin's projections, O1's p orbital along the axis of Vzz holds 1.66 electrons, and the two across it 1.67 each on average; O2's p orbital along the axis of Vzz holds 1.68 electrons, and the two across it 1.66 each on average. These counts move charge from anions to cations, so they compare only between sites with like neighbours, and to about 0.03 electron. So small an imbalance says little about the gradient."]}, "run_times": {"this_property": ["r²SCAN single point with electric field gradients (7 atoms, 400 k-points): 7 s on 4 vCPUs (Intel Xeon).", "r²SCAN single point (7 atoms, 400 k-points): 5 s on 4 vCPUs (AMD EPYC).", "Together these used 48 vCPU-seconds."]}}